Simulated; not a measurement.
{"property": "formation energy and charge levels of a defect in a 2D semiconductor or insulator", "host": "monolayer MoS₂ (2H)", "formula": "MoS2", "defect": "Re on a site of S", "symbol": "Re_S", "series": ["Atoms on a site of S, in monolayer MoS₂, with what is put in changing", "Monolayers with Re on the site of an anion, with the host changing"], "method": "Plane-wave PAW DFT in our DFT code, on a free-standing monolayer that repeats only in its plane, with no symmetry and no vibrations. r²SCAN+rVV10 made 106 rough relaxations in a cell of 48 sites at one k-point, from different sites, remade bonds, random moves and net spins, and from the lowest neutral shapes among 120 relaxations in the learned potential PET-MAD and in another. r²SCAN+rVV10 relaxed the lowest few at each charge in the main cell of 108 sites at Γ, and HSE06, which has no dispersion here, relaxed the lowest few of those, and each charge's shape at the next. r²SCAN+rVV10 also tried HSE06's lowest. rev-vdW-DF2 relaxed only r²SCAN+rVV10's lowest, or failing that HSE06's. Each of these three functionals has its own lattice, which is held. Forces were brought under 0.025 eV/Å. The charges from −2 to +2 were tried. The screened hybrid is a single point on HSE06's structure. It is r²SCAN with a share of exact exchange that follows the sheet's calculated screening, from 6% at short range to 100% at long range. Spin–orbit coupling is only in the values that name it, which are single points with any moment along the normal. Each listed charge's lowest state in the main cell was tested by our DFT code's search for lower electronic states. A charged cell is corrected to a lone defect by our own form of the dielectric-slab correction (after Komsa and others, Phys. Rev. X 4, 031044), with r²SCAN+rVV10's static polarisabilities and the far atoms' potentials.", "lab_check_and_known_error": "This kind missed its lab check for levels, sites and ionisation energies, and passed it for the type of doping. The levels were measured by tunnelling in Mo and W dichalcogenides on substrates, while these sheets are free, and are themselves uncertain by 0.1 to 0.35 eV. With spin–orbit shifts added, HSE06's one-electron levels missed 21 measured depths by 0.30 eV on average (14% of the gap, against a mark of 10%), mostly by being shallower, and ordered 87% of clearly different pairs rightly. Its charge transition levels missed 12 by 0.29 eV (15%), the screened hybrid's by 0.27 (14%), and both ordered only 55% rightly. HSE06 had the measured type of doping in 24 of 26 cases, and the site, shape or spin in 10 of 14, some of them measured on thicker crystals, and two hosts' ionisation energies missed by 3% on average. Before doubtful measurements were set aside those were 25 of 29, 10 of 15 and, for three hosts, 6%. No formation energy was checked against a measurement. In r²SCAN+rVV10, and mostly in Mo and W dichalcogenides, a cell about twice as large moved formation energies and levels by 0.02 eV on average (under 1% of the mean energy or gap), though a shallow carrier's can move by 0.2. In that functional VASP repeated 49 formation energies to 0.02 eV on average (0.7% of their mean size), and 99 levels to under 0.01 eV (0.3% of the gap). In 59 cases from across this kind, a search with three times the starts found an HSE06 state that was over 0.1 eV lower (4% of a typical gap) at 10 of 195 charges, by up to 0.85 eV, though at none in a Mo or W dichalcogenide.", "definitions": "A defect counts as named while its guests stay near their sites and no other atom leaves its own by most of a bond. Other defects of the same atoms, such as swaps, weren't searched in full. Charge transition levels are thermodynamic, between the lowest shapes and spins found at each charge, and include the weakly screened energy of charging a sheet in vacuum. Of the band gaps, only the screened hybrid's and G₀W₀'s have that energy too, so a level just beyond another method's edge (a negative depth) can be inside a free sheet's gap. The screened hybrid's depths can be a few tenths of an eV too large, as its gap is mostly wider than G₀W₀'s and lacks spin–orbit coupling. A substrate or a dielectric would narrow the gap, and make donors and acceptors shallower. A carrier spreads over the cell if its mean weight on the outer half of the atoms is over 60% of that on all. A charge that is only such a carrier isn't counted, and a method that doesn't hold a charge has no value for its levels. A defect that is positive at mid-gap acts as a donor, and one that is negative as an acceptor, while a neutral one may still be a deep trap. There two charges are given where a level lies within 0.1 eV, and a neutral defect's spread carrier counts as given up. The screening length is 2π times the in-plane polarisability. One-electron levels are Kohn–Sham eigenvalues above that method's valence band, aligned by the far atoms with no charge correction. They're among the ten bands on either side of the last filled one, less those that spread over the cell. Without spin or spin–orbit coupling each holds two electrons. HSE06's solid reservoirs have r²SCAN+rVV10's cells, which are scaled to its own minimum unless they hold layers, chains or molecules. In a limit that is rich in one of the host's elements, the monolayer sets the other's, and no further compound is considered. A method in which the monolayer is unstable against its elements has no such limits. Heights count from the bent sheet, and nearest atoms are in Å from the defect's middle, with z along the normal. Moments are Hirshfeld's. A small v is a vacancy.", "notes": ["HSE06 suits metals poorly, so its formation energies that rest on metallic Re are less sure, though the levels don't rest on that. In HSE06, r²SCAN+rVV10 and rev-vdW-DF2 that metal has a cohesion of about 6.8, 8.0 and 8.1 eV an atom.", "Re_S(+1) is counted, in r²SCAN+rVV10 and the runs that start from it, with another shape. There: One Re lies 0.16 Å outwards and 0.54 Å sideways from a site of S, with 4 Mo at 2.49 (×2), 2.84 and 3.56 Å and 2 S at 2.62 and 2.64 Å.", "Re_S(-1) is counted, in r²SCAN+rVV10 and the runs that start from it, with a net spin of 2 μB and another shape. There: One Re lies 0.11 Å inwards and 0.72 Å sideways from a site of S, with 4 Mo at 2.42 (×2), 2.82 and 3.27 Å and 3 S at 2.51 (×2) and 3.05 Å.", "Re_S(-1) has another spin within 0.05 eV in HSE06, so its spin is undecided.", "In HSE06 the level to the charge +2 lies well inside the valence band, and isn't listed.", "In HSE06 the level to the charge -2 lies well inside the conduction band, and isn't listed.", "In HSE06 the charge +1 is stable over less than 0.15 eV, which is within the method's error.", "In the screened hybrid the charge -1 is stable over less than 0.15 eV, which is within the method's error."], "host_values": {"lattice_constants_Å": {"HSE06": [3.15], "r²SCAN+rVV10": [3.172], "rev-vdW-DF2": [3.17]}, "bonds_in_HSE06_Å": {"Mo–S": [2.39]}, "band_gap_eV": {"HSE06": 2.22, "screened hybrid": 2.75, "r²SCAN+rVV10": 1.77, "rev-vdW-DF2": 1.73, "r²SCAN+rVV10 with spin–orbit coupling": 1.73, "G₀W₀ from r²SCAN, on HSE06's structure": 2.49}, "valence_band_from_the_vacuum_eV": {"HSE06": -6.38, "screened hybrid": -6.66, "r²SCAN+rVV10": -6.16, "rev-vdW-DF2": -6.16, "r²SCAN+rVV10 with spin–orbit coupling": -6.12}, "static_screening_length_in_r²SCAN+rVV10_Å": 42.2, "formation_energy_eV_per_formula_unit": {"HSE06": -2.92, "r²SCAN+rVV10": -2.78, "rev-vdW-DF2": -2.68}}, "formation_energy_when_neutral_eV": {"from hcp Re and α-S": {"HSE06": 5.84, "r²SCAN+rVV10": 6.22, "rev-vdW-DF2": 6.33}, "on the two limits": "They are lower bounds, since a guest's own compounds with the host's elements may form first, which can raise them by several eV.", "Mo-rich, with Re from hcp Re": {"HSE06": 4.38, "r²SCAN+rVV10": 4.83, "rev-vdW-DF2": 4.99}, "S-rich, with Re from hcp Re": {"HSE06": 5.84, "r²SCAN+rVV10": 6.22, "rev-vdW-DF2": 6.33}}, "charge_with_the_Fermi_level_at_mid_gap": {"HSE06": "0", "screened hybrid": "0", "r²SCAN+rVV10": "0", "rev-vdW-DF2": "0"}, "charges_stable_within_the_gap": {"HSE06": [1, 0], "screened hybrid": [1, 0, -1]}, "charge_transition_levels": [{"transition": "(+1/0)", "caution": "Some of these results are doubtful; see the notes after them.", "from_the_vacuum_eV": {"HSE06": -6.29, "screened hybrid": -6.24, "r²SCAN+rVV10": -6.17, "rev-vdW-DF2": -6.02, "r²SCAN+rVV10 with spin–orbit coupling": -6.12}, "above_the_valence_band_eV": {"HSE06": 0.09, "screened hybrid": 0.42, "r²SCAN+rVV10": -0.01, "rev-vdW-DF2": 0.14, "r²SCAN+rVV10 with spin–orbit coupling": 0.01}, "below_the_conduction_band_eV": {"HSE06": 2.13, "screened hybrid": 2.33, "r²SCAN+rVV10": 1.78, "rev-vdW-DF2": 1.58, "r²SCAN+rVV10 with spin–orbit coupling": 1.72}, "notes_on_the_results": {"caution": ["At the charge +1, r²SCAN+rVV10 has another shape or spin than HSE06, and rev-vdW-DF2 starts from that."]}}, {"transition": "(0/-1)", "caution": "Some of these results are doubtful; see the notes after them.", "from_the_vacuum_eV": {"HSE06": -3.93, "screened hybrid": -3.95, "r²SCAN+rVV10": -4.16, "rev-vdW-DF2": -4.38, "r²SCAN+rVV10 with spin–orbit coupling": -4.23}, "above_the_valence_band_eV": {"HSE06": 2.45, "screened hybrid": 2.71, "r²SCAN+rVV10": 2.0, "rev-vdW-DF2": 1.78, "r²SCAN+rVV10 with spin–orbit coupling": 1.9}, "below_the_conduction_band_eV": {"HSE06": -0.22, "screened hybrid": 0.04, "r²SCAN+rVV10": -0.24, "rev-vdW-DF2": -0.05, "r²SCAN+rVV10 with spin–orbit coupling": -0.17}, "notes_on_the_results": {"caution": ["At the charge -1, r²SCAN+rVV10 has another shape or spin than HSE06, and rev-vdW-DF2 starts from that."]}}], "agreement_of_the_methods": "HSE06, r²SCAN+rVV10 and rev-vdW-DF2 agree on the sign of the formation energy from the elements, and span 0.49 eV, or 8% of the largest. HSE06, screened hybrid, r²SCAN+rVV10 and rev-vdW-DF2 agree on its charge at mid-gap. From the vacuum, the 4 functionals' (+1/0) levels span 0.27 eV, or 12% of HSE06's gap. From the vacuum, the 4 functionals' (0/-1) levels span 0.45 eV, or 20% of HSE06's gap.", "states": [{"charge": 1, "method": "HSE06", "net_spin_μB": 2, "structure": "One Re lies 0.23 Å outwards and 0.28 Å sideways from a site of S, with 3 Mo at 2.46, 2.64 and 2.66 Å and 2 S at 2.80 and 2.82 Å.", "largest_moments_μB": ["Re 1.98", "Mo -0.18", "Mo -0.09", "Mo -0.09", "Mo 0.06", "Mo 0.06", "Mo 0.06"], "Bader_charges_e": ["Re +0.33"], "one_electron_levels_in_the_gap_eV": {"HSE06": ["0.94: up, empty, 50% on Re, 29% on Mo, 21% on S", "1.99: up, empty, 61% on Mo, 26% on S, 13% on Re", "2.05: up, empty, 60% on Mo, 25% on S, 15% on Re", "1.85: down, empty, 52% on Re, 26% on Mo, 22% on S", "1.95: down, empty, 37% on Mo, 37% on Re, 26% on S", "2.12: down, empty, 40% on Re, 37% on Mo, 23% on S"], "r²SCAN+rVV10 with spin–orbit coupling": ["0.14: filled", "0.59: empty", "1.13: empty", "1.30: empty", "1.46: empty", "1.57 (×2): empty", "1.72: empty"]}, "charge_correction_eV": 0.82, "nearest_atoms": ["Re 0.00 0.00 1.69", "Mo -1.78 0.79 -0.13", "Mo -0.23 -1.90 -0.13", "Mo 1.31 0.78 -0.24", "S 2.78 -0.16 1.45", "S 1.22 2.52 1.45", "S -1.78 -2.76 1.49", "S -3.31 -0.12 1.49", "S 1.31 -2.79 1.47", "S -1.79 2.57 1.47", "S -0.27 -0.13 -1.74"], "next_states_found": [{"higher_by_eV": {"HSE06": 0.36}, "net_spin_μB": 0, "structure": "One Re lies 0.07 Å inwards and 1.16 Å sideways from a site of S, with 4 Mo at 2.27, 2.61, 3.00 and 3.24 Å and 3 S at 2.33 and 2.48 (×2) Å. Of the host's atoms, these have drawn apart: Mo–S from 2.39 to 3.30 Å. The sheet bends by 0.2 Å across the cell."}]}, {"charge": 0, "method": "HSE06", "net_spin_μB": 3, "structure": "One Re lies 0.31 Å outwards from a site of S, with 3 Mo at 2.64 Å.", "largest_moments_μB": ["Re 2.93", "Mo -0.16", "Mo -0.16", "Mo -0.16", "Mo 0.08", "Mo 0.08", "Mo 0.08"], "Bader_charges_e": ["Re +0.28"], "one_electron_levels_in_the_gap_eV": {"HSE06": ["0.11: up, filled, 43% on Mo, 29% on Re, 28% on S"], "r²SCAN+rVV10 with spin–orbit coupling": ["0.07: filled", "0.27 (×2): filled", "1.66: empty"]}, "nearest_atoms": ["Re 0.00 0.00 1.78", "Mo 0.00 -1.82 -0.13", "Mo -1.58 0.91 -0.13", "Mo 1.57 0.91 -0.13", "S 1.54 -2.66 1.48", "S 3.07 -0.01 1.48", "S 1.53 2.67 1.48", "S -3.08 -0.01 1.48", "S -1.55 -2.66 1.48", "S -1.54 2.67 1.48", "S 0.00 0.00 -1.66"], "next_states_found": [{"higher_by_eV": {"HSE06": 0.77}, "net_spin_μB": 1, "structure": "One Re lies 0.11 Å inwards and 0.76 Å sideways from a site of S, with 4 Mo at 2.38 (×2), 2.84 and 3.17 Å and 2 S at 2.48 Å."}]}, {"charge": -1, "method": "HSE06", "net_spin_μB": 4, "structure": "One Re lies 0.30 Å outwards and 0.07 Å sideways from a site of S, with 3 Mo at 2.62 (×2) and 2.70 Å and 2 S at 3.04 Å.", "largest_moments_μB": ["Re 3.11", "Mo 0.14", "Mo -0.12", "Mo -0.09", "Mo 0.09", "Mo 0.08", "Mo 0.07"], "Bader_charges_e": ["Re +0.25"], "one_electron_levels_in_the_gap_eV": {"HSE06": ["0.01 (×2): up, filled, 48% on Mo, 27% on Re, 25% on S", "0.11: up, filled, 66% on Mo, 23% on S, 12% on Re", "0.28: up, filled, 40% on Mo, 34% on Re, 26% on S", "1.93: up, filled, 62% on Mo, 24% on S, 14% on Re", "0.19: down, filled, 65% on Mo, 25% on S, 9% on Re"], "r²SCAN+rVV10 with spin–orbit coupling": ["0.15: filled", "0.53: filled", "0.68: filled", "0.83: filled", "1.02: filled"]}, "charge_correction_eV": 0.69, "nearest_atoms": ["Re 0.00 0.00 1.78", "Mo 1.55 0.94 -0.13", "Mo -0.04 -1.80 -0.13", "Mo -1.65 0.96 -0.13", "S 1.50 -2.61 1.50", "S 3.03 0.03 1.50", "S -1.60 -2.61 1.48", "S 1.47 2.70 1.48", "S -1.60 2.71 1.48", "S -3.14 0.04 1.48", "S -0.05 0.04 -1.65"], "next_states_found": [{"higher_by_eV": {"HSE06": 0.01}, "net_spin_μB": 2, "structure": "One Re lies 0.08 Å inwards and 0.70 Å sideways from a site of S, with 4 Mo at 2.42 (×2), 2.81 and 3.28 Å and 3 S at 2.51 (×2) and 3.05 Å. Its moments are opposed (a broken-symmetry state), so this isn't a true gap between multiplets."}, {"higher_by_eV": {"HSE06": 0.28}, "net_spin_μB": 0, "structure": "One Re lies 0.21 Å inwards and 0.80 Å sideways from a site of S, with 4 Mo at 2.35 (×2), 2.83 and 3.10 Å and 3 S at 2.47 (×2) and 2.98 Å."}]}], "lowest_neutral_shapes_of_the_search": [{"method": "r²SCAN+rVV10, roughly, in the small cell", "above_the_lowest_eV": 0.0, "net_spin_μB": 3, "structure": "One Re lies 0.27 Å outwards from a site of S, with 3 Mo at 2.62 Å."}, {"method": "r²SCAN+rVV10, roughly, in the small cell", "above_the_lowest_eV": 0.55, "net_spin_μB": 1, "structure": "One Re lies 0.11 Å inwards and 0.78 Å sideways from a site of S, with 4 Mo at 2.39 (×2), 2.86 and 3.20 Å and 2 S at 2.50 Å."}, {"method": "r²SCAN+rVV10, roughly, in the small cell", "above_the_lowest_eV": 0.86, "net_spin_μB": 1, "structure": "One Re lies 0.10 Å inwards and 1.18 Å sideways from a site of S, with 4 Mo at 2.26, 2.63, 3.01 and 3.23 Å and 3 S at 2.33 and 2.54 (×2) Å. Of the host's atoms, these have drawn apart: Mo–S from 2.40 to 3.33 Å."}, {"method": "r²SCAN+rVV10, roughly, in the small cell", "above_the_lowest_eV": 2.46, "net_spin_μB": 1, "structure": "One Mo lies 1.01 Å along the normal and 0.96 Å sideways from a site of Mo, with 5 S at 2.28, 2.30, 2.45, 2.61 and 2.68 Å, 1 Re at 2.43 Å and 4 Mo at 2.65, 2.72, 3.44 and 3.62 Å. From it, that site's other neighbours are 1 S at 4.26 Å. One Re lies 0.85 Å along the normal and 1.01 Å sideways from a site of Mo, with 4 S at 2.36, 2.45, 2.50 and 2.57 Å and 4 Mo at 2.43, 2.57, 2.74 and 3.27 Å. A site of S is empty, and around it Mo–Mo is 2.98 Å, against 3.17 Å in the perfect sheet. Those two sites are 2.40 Å apart. The sheet bends by 0.2 Å across the cell."}], "run_times": ["r²SCAN+rVV10 single point in our DFT code (48 atoms): 16 s on 4 vCPUs (AMD EPYC).", "r²SCAN+rVV10 rough relaxations of the search, up to eight in turn, in our DFT code, 25 runs (48 atoms): 47 to 4,008 s each on 4 vCPUs (AMD EPYC, Intel Xeon).", "relaxations with a learned potential, and not DFT (48 atoms): 7 s on one shared H100.", "relaxations with the learned potential PET-MAD, and not DFT (48 atoms): 65 s on 16 vCPUs (Intel Xeon).", "r²SCAN+rVV10 single point in our DFT code, 7 runs (108 atoms): 25 to 117 s each on 16 vCPUs (AMD EPYC, AMD EPYC 9755, Intel Xeon).", "r²SCAN+rVV10 relaxation in our DFT code, 15 runs (108 atoms): 80 to 864 s each on 16 vCPUs (AMD EPYC, Intel Xeon).", "HSE06 single point in our DFT code (108 atoms): 13 s on one H200.", "HSE06 relaxation in our DFT code, 15 runs (108 atoms): 12 to 45 s each on one H100.", "HSE06 search for a lower electronic state in our DFT code, 6 runs (108 atoms): 26 to 35 s each on one H100.", "r²SCAN+rVV10 search for a lower electronic state in our DFT code, 8 runs (108 atoms): 126 to 2,532 s each on 16 vCPUs (AMD EPYC, AMD EPYC 9755, Intel Xeon).", "screened hybrid single point in our DFT code (108 atoms): 22 s on one H200.", "screened hybrid single point with a search for a lower electronic state in our DFT code, 5 runs (108 atoms): 63 to 79 s each on one H100.", "rev-vdW-DF2 single point in our DFT code (108 atoms): 21 s on 16 vCPUs (AMD EPYC).", "rev-vdW-DF2 relaxation with a search for a lower electronic state in our DFT code, 5 runs (108 atoms): 121 to 335 s each on 16 vCPUs (AMD EPYC, AMD EPYC 9755, Intel Xeon).", "r²SCAN+rVV10 spin–orbit single point in our DFT code (108 atoms): 10 s on one H200.", "r²SCAN+rVV10 spin–orbit single point with a search for a lower electronic state in our DFT code, 5 runs (108 atoms): 25 to 62 s each on one H100."]}